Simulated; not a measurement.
{"formula": "HgC4N2H4Br2", "space_group": "C2/m", "property": "infrared spectrum", "method": {"name": "r²SCAN+rVV10, from the harmonic vibrations at Γ and the Born charges, with the response to a field in r²SCAN", "program": "dft", "known_error": "In our tests of r²SCAN on 200 measured infrared and Raman lines of 41 crystals, half of the frequencies were within 1.6% and nine in ten within 7%, soft ones worst, but no intensity was compared with a measurement."}, "notes": ["By symmetry, the optical modes are 9Ag + 9Bg, seen in Raman spectra alone; and 8Au + 10Bu, seen in infrared spectra alone.", "Only a few kinds of bond are examined in naming a mode's motion, so it may also stretch others.", "The lines are at their harmonic, transverse frequencies. Stability away from Γ wasn't calculated. Intensities are areas, averaged over directions and for a mole of the formula as it's written. A relative one has the largest as 100, and is null where symmetry forbids the line. Brackets give the direction of the field that is absorbed. Only the main shares of the kinetic energy are given.", "Harmonic stretches of bonds to H lie several per cent above the real ones.", "The values leave out spin–orbit coupling.", "The remaining notes are on the crystal's structure and ground state.", "The gap in r²SCAN+rVV10 is typically 20 to 30% too narrow, by our tests."], "caution": "The crystal's structure or ground state is in some doubt; see the notes after the results.", "structure": {"cell": {"a": 12.265, "b": 7.67, "c": 3.905, "beta": 94.79}, "sites": [["Hg", "2a", 0, 0, 0], ["C", "8j", 0.0881, 0.4094, 0.9233], ["N", "4g", 0, 0.3207, 0], ["H", "8j", 0.159, 0.3357, 0.859], ["Br", "4i", 0.1637, 0, 0.5308]], "relaxed_in": "r²SCAN+rVV10", "starting_structure": "a measured one from the Crystallography Open Database"}, "values": {"infrared_active_lines": 18, "strongest_line_cm-1": 1436, "its_intensity_km_per_mol": 315, "total_intensity_km_per_mol": 1125, "highest_polar_longitudinal_frequency_cm-1": 3178, "lines": [{"frequency_cm-1": 45, "symmetry": "Ag", "relative_intensity": null, "raman_active": true, "kinetic_energy": "Br 95%", "motion": "stretches Hg–Br"}, {"frequency_cm-1": 57, "symmetry": "Bu (⊥ b)", "relative_intensity": 10, "raman_active": false, "kinetic_energy": "Hg 40%, C 34%, N 18%", "motion": "shifts C₄H₄N₂ groups"}, {"frequency_cm-1": 66, "symmetry": "Bg", "relative_intensity": null, "raman_active": true, "kinetic_energy": "Br 100%"}, {"frequency_cm-1": 70, "symmetry": "Au (∥ b)", "relative_intensity": 13, "raman_active": false, "kinetic_energy": "Br 58%, Hg 42%"}, {"frequency_cm-1": 90, "symmetry": "Ag", "relative_intensity": null, "raman_active": true, "kinetic_energy": "C 74%, H 20%", "motion": "turns C₄H₄N₂ groups"}, {"frequency_cm-1": 102, "symmetry": "Bu (⊥ b)", "relative_intensity": 10, "raman_active": false, "kinetic_energy": "C 32%, Hg 29%, Br 20%"}, {"frequency_cm-1": 114, "symmetry": "Bu (⊥ b)", "relative_intensity": 16, "raman_active": false, "kinetic_energy": "Br 40%, C 31%, N 17%"}, {"frequency_cm-1": 130, "symmetry": "Ag", "relative_intensity": null, "raman_active": true, "kinetic_energy": "Br 99%", "motion": "stretches Hg–Br"}, {"frequency_cm-1": 133, "symmetry": "Bg", "relative_intensity": null, "raman_active": true, "kinetic_energy": "N 63%, C 30%", "motion": "turns C₄H₄N₂ groups"}, {"frequency_cm-1": 137, "symmetry": "Bu (⊥ b)", "relative_intensity": 26, "raman_active": false, "kinetic_energy": "Br 63%, Hg 30%", "motion": "stretches Hg–Br"}, {"frequency_cm-1": 172, "symmetry": "Au (∥ b)", "relative_intensity": 7, "raman_active": false, "kinetic_energy": "C 51%, N 26%", "motion": "shifts C₄H₄N₂ groups"}, {"frequency_cm-1": 178, "symmetry": "Bg", "relative_intensity": null, "raman_active": true, "kinetic_energy": "C 51%, N 34%", "motion": "turns C₄H₄N₂ groups"}, {"frequency_cm-1": 354, "symmetry": "Au (∥ b)", "relative_intensity": 0, "raman_active": false, "kinetic_energy": "C 62%, H 38%", "motion": "bends C₄H₄N₂ groups"}, {"frequency_cm-1": 439, "symmetry": "Bu (⊥ b)", "relative_intensity": 29, "raman_active": false, "kinetic_energy": "N 66%, C 25%", "motion": "bends C₄H₄N₂ groups"}, {"frequency_cm-1": 647, "symmetry": "Ag", "relative_intensity": null, "raman_active": true, "kinetic_energy": "N 63%, C 32%", "motion": "bends C₄H₄N₂ groups"}, {"frequency_cm-1": 710, "symmetry": "Bg", "relative_intensity": null, "raman_active": true, "kinetic_energy": "C 85%", "motion": "bends C₄H₄N₂ groups"}, {"frequency_cm-1": 764, "symmetry": "Bg", "relative_intensity": null, "raman_active": true, "kinetic_energy": "C 46%, N 35%, H 19%", "motion": "bends C₄H₄N₂ groups"}, {"frequency_cm-1": 810, "symmetry": "Bu (⊥ b)", "relative_intensity": 20, "raman_active": false, "kinetic_energy": "H 86%", "motion": "bends C₄H₄N₂ groups"}, {"frequency_cm-1": 930, "symmetry": "Ag", "relative_intensity": null, "raman_active": true, "kinetic_energy": "H 79%, C 21%", "motion": "bends C₄H₄N₂ groups"}, {"frequency_cm-1": 994, "symmetry": "Bg", "relative_intensity": null, "raman_active": true, "kinetic_energy": "H 74%, C 26%", "motion": "bends C₄H₄N₂ groups"}, {"frequency_cm-1": 998, "symmetry": "Au (∥ b)", "relative_intensity": 2, "raman_active": false, "kinetic_energy": "H 62%, C 38%", "motion": "bends C₄H₄N₂ groups"}, {"frequency_cm-1": 1048, "symmetry": "Ag", "relative_intensity": null, "raman_active": true, "kinetic_energy": "C 63%, N 26%", "motion": "stretches C–C"}, {"frequency_cm-1": 1049, "symmetry": "Au (∥ b)", "relative_intensity": 27, "raman_active": false, "kinetic_energy": "N 55%, C 33%", "motion": "bends C₄H₄N₂ groups"}, {"frequency_cm-1": 1104, "symmetry": "Bu (⊥ b)", "relative_intensity": 2, "raman_active": false, "kinetic_energy": "H 55%, C 37%"}, {"frequency_cm-1": 1145, "symmetry": "Au (∥ b)", "relative_intensity": 37, "raman_active": false, "kinetic_energy": "C 53%, H 45%", "motion": "bends C₄H₄N₂ groups"}, {"frequency_cm-1": 1232, "symmetry": "Ag", "relative_intensity": null, "raman_active": true, "kinetic_energy": "H 81%, C 19%", "motion": "bends C₄H₄N₂ groups"}, {"frequency_cm-1": 1266, "symmetry": "Bu (⊥ b)", "relative_intensity": 27, "raman_active": false, "kinetic_energy": "C 58%, N 42%", "motion": "stretches C–N antisymmetrically"}, {"frequency_cm-1": 1356, "symmetry": "Bg", "relative_intensity": null, "raman_active": true, "kinetic_energy": "H 83%", "motion": "bends C₄H₄N₂ groups"}, {"frequency_cm-1": 1436, "symmetry": "Bu (⊥ b)", "relative_intensity": 100, "raman_active": false, "kinetic_energy": "H 48%, C 36%, N 16%"}, {"frequency_cm-1": 1502, "symmetry": "Au (∥ b)", "relative_intensity": 1, "raman_active": false, "kinetic_energy": "H 46%, C 44%"}, {"frequency_cm-1": 1568, "symmetry": "Bg", "relative_intensity": null, "raman_active": true, "kinetic_energy": "C 51%, N 45%", "motion": "stretches C–N antisymmetrically"}, {"frequency_cm-1": 1615, "symmetry": "Ag", "relative_intensity": null, "raman_active": true, "kinetic_energy": "C 76%"}, {"frequency_cm-1": 3169, "symmetry": "Bg", "relative_intensity": null, "raman_active": true, "kinetic_energy": "H 92%", "motion": "stretches C–H"}, {"frequency_cm-1": 3170, "symmetry": "Au (∥ b)", "relative_intensity": 23, "raman_active": false, "kinetic_energy": "H 92%", "motion": "stretches C–H"}, {"frequency_cm-1": 3178, "symmetry": "Bu (⊥ b)", "relative_intensity": 7, "raman_active": false, "kinetic_energy": "H 91%", "motion": "stretches C–H"}, {"frequency_cm-1": 3180, "symmetry": "Ag", "relative_intensity": null, "raman_active": true, "kinetic_energy": "H 91%", "motion": "stretches C–H"}]}, "ground_state": {"method": "r²SCAN+rVV10", "program": "dft", "energy_above_hull_meV_per_atom": 249, "magnetic_order": "none"}, "notes_on_the_results": {"notes": ["The Born charges, as means over directions and each element's atoms, are 2.68 for Hg, 0.02 for C, −0.49 for N, 0.17 for H and −1.25 for Br. A line's dipole needn't follow from the mean Born charges, since their principal values run from −0.32 to 0.28 for C, from −0.87 to −0.02 for N and from −1.61 to −0.76 for Br.", "The remaining notes are on the crystal's structure and ground state.", "Learned potentials relaxed some other structures of this formula and put them higher, and DFT didn't calculate them, so one may still be lower."]}, "run_times": {"this_property": ["r²SCAN+rVV10 finite-difference Γ-point phonons with their ground state (13 atoms, 96 k-points): 67 s on 16 vCPUs (AMD EPYC).", "r²SCAN DFPT permittivity and Born charges with their ground state (13 atoms, 96 k-points, further k-points of its own for the field's response): 16 s on 16 vCPUs (AMD EPYC).", "Together these used 22 vCPU-minutes."]}}